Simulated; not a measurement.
{"formula": "C2H7B7ClIP2", "space_group": "P2_1/c", "property": "relaxed structure and formation energy", "method": {"name": "r²SCAN+rVV10", "program": "dft", "known_error": "On molecular and organic crystals with hydrogen in our tests, none with a Hubbard U, it put 14 formation energies 0.1 eV per atom below their measured enthalpies, and made volumes 5% too small, on average. Its competing phases and elements may have used any of our builds. Put on one zero, their energies agreed within 0.13 meV per atom in nine of ten, but about one magnetic run in fifty ended in another state."}, "notes": ["The values with spin–orbit coupling rest on a further run, with no atom moved. All the others leave it out.", "The hull is built from a list of measured and predicted phases of these elements, in the same method. Most of those were relaxed by a learned potential and then loosely by DFT, which in a few left the potential's cell as it was.", "The formation energy leaves out zero-point energy, which matters with so much hydrogen.", "The cohesive energy is relative to free atoms, and not to free molecules.", "An organic compound can lie far above the hull and still keep, since its bonds change only over high barriers.", "The groups are judged by their atoms' distances, and leave out bonds to metals.", "A label such as C1 counts that element's sites, in the structure's order.", "Our list of phases has no other structure of this formula, so none was compared.", "In a crystal of molecules, the gap in r²SCAN+rVV10 was typically 35 to 45% narrower than by G₀W₀ in our tests."], "values": {"formation_energy_eV_per_atom": -0.144, "energy_above_hull_meV_per_atom": 207, "cohesive_energy_eV_per_atom": 4.43, "band_gap_eV": 3.57, "gap_is_direct": false, "least_direct_gap_eV": 3.62, "density_g_per_cm3": 2.11, "volume_Å3_per_atom": 13.02, "magnetic_order": "none", "formation_energy_with_spin_orbit_eV_per_atom": -0.143, "band_gap_with_spin_orbit_eV": 3.51, "least_direct_gap_with_spin_orbit_eV": 3.55, "covalent_groups_of_non_metals_per_formula_unit": {"C2H7B7ClIP2": 1}, "dimensions_of_bonding": 0, "is_polar": false, "nearest_neighbours_Å": {"C–H": 1.09, "H–B": 1.18, "C–B": 1.61, "B–B": 1.73, "B–Cl": 1.79, "C–P": 1.87, "B–I": 2.19}, "neighbours": {"C1 and C2": "1 H at 1.09 Å, 3 B at 1.61 to 1.72 Å and 1 P at 1.87 Å", "H1, H2, H5, H6 and H7": "1 B at 1.18 to 1.19 Å", "H3 and H4": "1 C at 1.09 Å", "B1": "2 C at 1.61 Å (113° apart), 2 B at 1.80 Å and 1 I at 2.19 Å", "B2 and B3": "1 H at 1.18 to 1.19 Å, 1 C at 1.70 to 1.71 Å and 4 B at 1.73 to 1.80 Å", "B4 and B6": "1 H at 1.18 Å, 1 C at 1.72 Å, 3 B at 1.76 to 1.83 Å and 1 P at 2.04 Å", "B5": "1 H at 1.18 Å and 5 B (3 at 1.76 and 2 at 1.78 Å)", "B7": "3 B (1 at 1.76 and 2 at 1.83 Å), 1 Cl at 1.79 Å and 2 P at 2.11 Å", "P1 and P2": "1 C at 1.87 Å, 2 B at 2.04 to 2.11 Å and 1 P at 2.21 Å", "I": "1 B at 2.19 Å", "Cl": "1 B at 1.79 Å"}, "lowest_mixture_of_other_formulas": [{"formula": "B6P", "space_group": "R-3m", "share_of_atoms": 0.327, "formation_energy_eV_per_atom": -0.326, "structure_is_from": "the Materials Project"}, {"formula": "CH4", "space_group": "I-43m", "share_of_atoms": 0.25, "formation_energy_eV_per_atom": -0.258, "structure_is_from": "the Materials Project"}, {"formula": "C4H12PI", "space_group": "P6_3mc", "share_of_atoms": 0.225, "formation_energy_eV_per_atom": -0.26, "structure_is_by_analogy": true}, {"formula": "BP", "space_group": "F-43m", "share_of_atoms": 0.082, "formation_energy_eV_per_atom": -0.495, "structure_is_from": "the Materials Project"}, {"formula": "BCl3", "space_group": "P6_3/m", "share_of_atoms": 0.067, "formation_energy_eV_per_atom": -1.172, "structure_is_from": "the Materials Project"}, {"formula": "BI3", "space_group": "P6_3/m", "share_of_atoms": 0.05, "formation_energy_eV_per_atom": -0.069, "structure_is_from": "the Materials Project"}], "energy_above_that_mixture_meV_per_atom": 207}, "measured": ["Measured at 150 K: a = 11.991 Å, b = 7.435 Å, c = 13.336 Å and β = 115.75° (Holub et al., New Journal of Chemistry, 2018; COD 7057223). The relaxed volume is 2.7% smaller. In the measured cell, the relaxed fractional coordinates put every atom but H within 0.06 Å of its measured place, and every H within 0.22 Å. A measured place of H is often rough, above all where it was found with X-rays, which hardly see H and put it too near the atom that it is bonded to.", "Measured: volume 13.39 Å³/atom (150 K, diffraction)."], "structure": {"cell": {"a": 11.811, "b": 7.394, "c": 13.125, "beta": 114.65}, "sites": [["C", "4e", 0.155, 0.0588, 0.2484], ["C", "4e", 0.1939, 0.185, 0.6224], ["H", "4e", 0.0657, 0.2311, 0.8454], ["H", "4e", 0.1096, 0.5682, 0.1971], ["H", "4e", 0.0991, 0.5494, 0.7595], ["H", "4e", 0.1644, 0.1115, 0.5439], ["H", "4e", 0.299, 0.0608, 0.4576], ["H", "4e", 0.3255, 0.035, 0.9294], ["H", "4e", 0.3708, 0.5387, 0.2226], ["B", "4e", 0.094, 0.2147, 0.1563], ["B", "4e", 0.1358, 0.2395, 0.8021], ["B", "4e", 0.1607, 0.0737, 0.7205], ["B", "4e", 0.2738, 0.1336, 0.3705], ["B", "4e", 0.2842, 0.1323, 0.8509], ["B", "4e", 0.3157, 0.0883, 0.7333], ["B", "4e", 0.3916, 0.2253, 0.3289], ["P", "4e", 0.3093, 0.5255, 0.7604], ["P", "4e", 0.3413, 0.1855, 0.1561], ["I", "4e", 0.1021, 0.7069, 0.4624], ["Cl", "4e", 0.4477, 0.7347, 0.0763]], "relaxed_in": "r²SCAN+rVV10", "before_relaxation": {"source": "a measured one from the Crystallography Open Database", "space_group": "P2_1/c", "cell": {"a": 11.991, "b": 7.435, "c": 13.336, "beta": 115.75}, "sites": [["C", "4e", 0.1558, 0.059, 0.2468], ["C", "4e", 0.1904, 0.1854, 0.6212], ["H", "4e", 0.071, 0.216, 0.8382], ["H", "4e", 0.1082, 0.5567, 0.2046], ["H", "4e", 0.112, 0.533, 0.757], ["H", "4e", 0.169, 0.123, 0.557], ["H", "4e", 0.3025, 0.0773, 0.4543], ["H", "4e", 0.3203, 0.038, 0.9224], ["H", "4e", 0.3647, 0.536, 0.2283], ["B", "4e", 0.0934, 0.2136, 0.155], ["B", "4e", 0.1368, 0.2398, 0.8004], ["B", "4e", 0.1595, 0.0738, 0.7189], ["B", "4e", 0.2754, 0.1345, 0.3692], ["B", "4e", 0.2846, 0.1317, 0.8493], ["B", "4e", 0.313, 0.0873, 0.7322], ["B", "4e", 0.3905, 0.2262, 0.3273], ["P", "4e", 0.3083, 0.523, 0.7586], ["P", "4e", 0.3366, 0.1861, 0.1556], ["I", "4e", 0.1023, 0.7044, 0.4623], ["Cl", "4e", 0.4484, 0.7352, 0.0798]]}}, "notes_on_the_results": {"notes": ["DFT reaches this structure both by itself and after a learned potential has taken the relaxation's first steps. No distortion of lower symmetry was looked for, except any that an order of spins or orbitals brings, so the crystal may be unstable against one.", "Through its 2 C and 1 I, B1 shares corners with 4 B (B–C–B 66 to 114°). Through their 1 C, B2 to B4 and B6 each share corners with 2 B (B–C–B 62 to 114°). Through its 1 Cl, B7 shares no corner. That count leaves out P.", "The strongest bonds, judged by their lengths, form separate C₂H₇B₇P₂ICl groups, and the shortest contact between those is H–H at 2.29 Å. Between atoms other than H it is B–P at 3.74 Å.", "The formation energy is relative to graphite, H₂ molecules, α-rhombohedral B, black P (measured enthalpies usually start from red P or else from white P, which lies higher), solid I₂ and Cl₂ molecules.", "No moments survive from a start with parallel spins.", "The band gap is indirect, from the zone-boundary point k = (0, 0.5, 0) to Γ. The least direct gap lies at the zone-boundary point k = (0, 0.5, 0). Here k is in the reciprocal axes of the conventional cell."]}, "run_times": {"relaxation_and_ground_state": ["The learned potential PET-MAD, first guess at the structure, which DFT may not use (80 atoms): 49 s on 4 vCPUs (AMD EPYC).", "r²SCAN+rVV10 single point, 3 runs (80 atoms): from 6 s (9 k-points) to 22 s (9 k-points, spin-polarised) on 16 vCPUs, summing to 43 s.", "r²SCAN+rVV10 relaxation, 5 runs (80 atoms): from 13 s (12 k-points, 2 steps) to 31 s (9 k-points, 12 steps) on 16 vCPUs, summing to 99 s.", "r²SCAN+rVV10 single point with band energies, 3 runs (80 atoms, 12 k-points): from 12 s (bands at 15 k-points) to 48 s (bands at 56 k-points) on 16 vCPUs, summing to 85 s.", "r²SCAN+rVV10+SOC single point with band energies (80 atoms, 9 k-points, bands at 13 k-points): 28 s on 16 vCPUs (AMD EPYC).", "Together these used 71 vCPU-minutes."]}}